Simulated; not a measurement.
{"fragment": "NH2NH", "formula": "H3N2", "covered_by": "O*, 12 in the cell, or 10.7 a nm²", "face": "Mo(110)", "about": "Part of a network of reactions for the thermal atomic layer deposition of Mo on itself. The slab was cut from the crystal at rev-vdW-DF2's lattice (a = 3.149 Å), and is 6.7 Å thick, with its lowest 50% of atoms held. In rev-vdW-DF2's tests of this slab with Cl, CO and an adatom, a finer k-mesh than the energies' moved an energy of adsorption by up to 0.03 eV (1.5%), a wider cell (where the site was the same) by 0.02 eV (0.8%), and more held layers by 0.02 eV (0.9%), where the percentages are of those energies' mean size. ", "method": "Plane-wave PAW DFT in our DFT code. rev-vdW-DF2 made the structures and vibrations, from starts that learned potentials proposed, and r²SCAN+rVV10, optB88-vdW and RPBE are single points on those structures. optB88-vdW is close kin to rev-vdW-DF2, so their agreement shows little. RPBE has no dispersion, so it binds large fragments too weakly, to the slab and to each other. A star marks what is adsorbed. Energies are electronic, with no zero-point energy unless they say so. PET-MAD ran with D3 dispersion. The slab is Mo64, with its lowest 32 atoms held, in a cell of 1.12 nm² by 22.5 Å, with a dipole correction. Its k-mesh is 2×2 shifted for structures and 3×3 for energies, which are extrapolated from a Gaussian smearing of 0.2 eV. Each energy had a search for lower electronic states. rev-vdW-DF2's also tested for a magnet, and the other methods have spin only where it found one. In a bond or a structure the slab's atoms are marked (s) and the layer's (l), and z is from the slab's highest atom under the layer alone. Atoms count as bonded within 1.22 times the sum of their covalent radii plus 0.1 Å, and hollows of different stacking aren't told apart. Wavenumbers are with the slab held still, so by the reduced mass the stretch of a bond to one of its atoms is too low, by up to about half where that atom is much the lighter. The layer is held still too, so the stretch of a heavy atom's bond to one of its light atoms can be several times too low. The layer's copies are spectators, and whatever the equation names is added to them. Every structure has that same count, which stay whole on the slab but are arranged anew, and its energy is taken against the layer alone, as its own search arranged it, which needn't be the lowest way. What is added can squeeze the spectators into the rest of a small cell, which can cost more than on a wide face at this coverage. Only a metal atom that is added, bare or in a complex, may bond to spectators, and not if one of its ligands is their like. Any other bond to one counts as another species, and so as another step. Whether such a layer would form, or last at a process's temperature, isn't tested here.", "the_layer_alone_in_rev-vdW-DF2": {"copies_by_their_bonds": {"O to 3 Mo": 11, "O to 4 Mo": 1}}, "known_errors": ["Against 9 binding energies of H, O and small molecules on Ru, Rh and Ir, derived from measurements, the mean absolute error was 0.33 eV (29% of the mean size) in rev-vdW-DF2, 0.49 (43%) in r²SCAN+rVV10, 0.33 (29%) in optB88-vdW and 0.29 (25%) in RPBE. In rev-vdW-DF2, all of them were too strong. RPBE's error is mostly that of NH₃ and two alkanes, which it binds too weakly or not at all. In rev-vdW-DF2, 7 differences between them of over 0.2 eV (0.61 on average) were 25% off, and 100% had the right sign. So rev-vdW-DF2 missed our pass mark (0.2 eV and 25%, with differences under 50% off and 85% right in sign). Trends between faces are barely tested. No measured case had a halogen, a precursor or a large ligand, or was on Mo or a compound.", "That check is of clean faces. Among spectators only two values were checked, water's binding among O on Ru and CO's barrier to burning among O on Rh (with 0.44 of a layer, against the measured 0.5), and the mean absolute error was 0.18 eV (20% of the mean size) in rev-vdW-DF2, 0.33 (37%) in r²SCAN+rVV10, 0.18 (21%) in optB88-vdW and 0.27 (30%) in RPBE. These are too few for a pass.", "A lower arrangement may exist. A fragment that is no step's reactant has seldom had such a start.", "Of 161 random states and tops on covered faces, a search twice as long from another seed found one lower by over 0.1 eV for 29 (18%), by 1.12 eV at most, and only a higher one for 25. It found one for 1 of the 2 that had none.", "In 14 random cases with no spin in the narrower cells, VASP's r²SCAN+rVV10 gave the saddles' heights over their two ends within 0.008 eV of this program's on average (1.0% of their mean size), and 0.04 eV at worst."], "search": "The learned potential PET-MAD relaxed 72 starts, and then 64 changes to the lowest. Another learned potential relaxed the lowest again. DFT relaxed 4 of the proposed structures.", "reaction": "2 NH3(g) → NH2NH* + 1.5 H2(g)", "its_energy_eV": {"covered": {"rev-vdW-DF2": -0.37, "r²SCAN+rVV10": -0.34, "optB88-vdW": -0.38, "RPBE": 0.73, "range": "1.11 eV, 244% of their mean size (0.04 eV without RPBE)", "signs": "differ, but only by RPBE's"}, "clean": {"rev-vdW-DF2": -0.38, "r²SCAN+rVV10": -0.35, "optB88-vdW": -0.4, "RPBE": 0.56}}, "rise_from_the_clean_face_eV": {"rev-vdW-DF2": 0.01, "r²SCAN+rVV10": 0.01, "optB88-vdW": 0.02, "RPBE": 0.17, "range": "0.16 eV, of values near zero (0.01 eV without RPBE)", "signs": "too near zero to tell"}, "in_rev-vdW-DF2": {"bonded": "N to 2 Mo; N to 1 Mo", "bonded_on_the_clean_face": "N to 2 Mo; N to 1 Mo", "bonds_to_the_slab_Å": {"N1–Mo(s)": [2.11, 2.16], "N3–Mo(s)": [2.28]}, "own_bonds_Å": {"N1–H2": 1.03, "N1–N3": 1.44, "N3–H4": 1.03, "N3–H5": 1.03}, "bader_charge_e": -0.31, "bader_charges_e": {"N1": -0.78, "H2": 0.39, "N3": -0.72, "H4": 0.41, "H5": 0.4}, "work_function_eV": {"the_layer_alone": 5.94, "with_it": 5.15}, "wavenumbers_cm-1": "186 246 382 424 498 627 719 954 1093 1212 1318 1544 3262 3299 3353", "to_the_nearest_spectators_Å": ["N1–O(l) 2.73", "N1–O(l) 2.78", "N3–O(l) 2.81"], "structure_Å": "N1 0.00 0.00 1.56; H2 0.09 0.65 2.36; N3 -0.04 -1.37 1.98; H4 -0.89 -1.57 2.52; H5 0.80 -1.62 2.52; Mo(s) -1.30 0.34 -0.07; Mo(s) 1.38 0.38 -0.06; Mo(s) -0.27 -2.25 -0.11; O(l) 1.77 2.03 1.11; O(l) -2.62 -0.78 1.08; O(l) -1.39 -3.62 0.97"}, "run_times": ["a search for a fragment's layers with the learned potential PET-MAD (89 atoms): 1,288 s on 16 vCPUs (AMD EPYC).", "anneals by molecular dynamics, and relaxations with a learned potential, and not DFT (76 atoms): 125 s on one shared H100.", "relaxations with a learned potential, and not DFT, 2 runs (76 to 81 atoms): 1 to 2 s each on one shared H100.", "rev-vdW-DF2 relaxation of a slab in our DFT code, 9 runs (76 to 81 atoms): 40 to 107 s each on 16 vCPUs (AMD EPYC, Intel Xeon).", "rev-vdW-DF2 single point on a slab in our DFT code, with a search for lower electronic states, 3 runs (76 to 81 atoms): 17 to 396 s each on 16 vCPUs (AMD EPYC).", "a search for a fragment's poses with the learned potential PET-MAD (69 atoms): 88 s on 16 vCPUs (AMD EPYC).", "a search for a fragment's poses among spectators with the learned potential PET-MAD (81 atoms): 394 s on 16 vCPUs (Intel Xeon).", "r²SCAN+rVV10 single point on a slab in our DFT code, with a search for lower electronic states, 2 runs (76 to 81 atoms): 117 to 394 s each on 16 vCPUs (AMD EPYC, Intel Xeon).", "optB88-vdW single point on a slab in our DFT code, with a search for lower electronic states, 2 runs (76 to 81 atoms): 35 to 57 s each on 16 vCPUs (AMD EPYC).", "RPBE single point on a slab in our DFT code, with a search for lower electronic states, 2 runs (76 to 81 atoms): 31 to 45 s each on 16 vCPUs (AMD EPYC).", "rev-vdW-DF2 force constants of an adsorbate by finite differences in our DFT code (81 atoms): 504 s on 16 vCPUs (AMD EPYC)."]}